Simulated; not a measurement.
{"material": "P4₂/mnm IrO₂(110) on Pmmn Ag₃Sn(001)", "family": "joints between two conductors", "design": {"substrate": "Ag3Sn", "film": "IrO2", "fit": 1}, "method": "One abrupt interface between two stoichiometric slabs in vacuum, at 0 K, with the film strained to the substrate. Indices are on the axes of each space group's standard setting. Each crystal was relaxed beforehand in r²SCAN+rVV10 in VASP. The learned potential PET-MAD ranked its faces and endings, and with D3 chose the arrangement, and but for magnetic metals and some other magnets set the film's thinning and inner displacements and each slab's far face, which DFT holds as they are. r²SCAN+rVV10 in our DFT code (PAW, 480 eV, dipole correction) relaxed up to 6 Å on each side of the interface, and the same atoms of each slab alone, for up to three pairs of endings. The values are those of the pair with the highest work of separation less the cost of its two cuts, which is the potential's less what the bare slabs gain in DFT.", "check_against_measurements": {"summary": "The works were compared with published values for 30 pairs. The 6 pairs of solid elements, whose values rest on estimated surface energies, were 0.27 J/m² off (root mean square), but the 24 of a metal on a carbide, nitride or boride, mostly measured as liquid drops and then raised by 28% (the median by which the solid metals' calculated surface energies exceed their liquids' measured surface tensions), were 1.3 J/m² too high on average, and their differences hardly beat predicting none (1.15 against 1.26 J/m²). The work functions of 41 faces, nearly all of elements, were 0.31 eV off, and 0.11 eV too low on average. Works between other compounds, and the distance, are unchecked. About a fifth of the library was added after this comparison: most of its magnets, ordered alloys and semimetals, every crystal of over 24 atoms, and those with Pr, Nd or a noble gas.", "properties": {"work of separation": {"bar": "missed, with an error in a change of 1.18 J/m², against a bar of 0.45 and 1.44 for predicting no change", "least_change_taken_as_resolved": "1.45 J/m²"}, "contact potential": {"bar": "missed, with an error in a change of 0.41 eV, against a bar of 0.30 and 0.82 for predicting no change", "least_change_taken_as_resolved": "0.45 eV"}}}, "warnings": ["Nothing tests how far the two crystals would react in time, or whether this interface could be grown. Other faces, endings or oxygen contents can give very different values."], "substrate": {"formula": "Ag3Sn", "space_group": "Pmmn", "lattice_lengths_A": [4.764, 6.022, 5.165], "face": "(001)", "cells_in_the_ending": 1, "outer_planes_before_relaxing": "AgSn, Ag₂ at 0.9 Å, Ag₂ at 2.6 Å", "on_the_relaxed_bare_face": "each element's outermost atom lies at a depth of 0.0 Å for Sn and 0.3 Å for Ag", "bare_work_function_eV": 4.44}, "film": {"formula": "IrO2", "space_group": "P4_2/mnm", "lattice_lengths_A": [4.47, 4.47, 3.159], "face": "(110)", "cells_in_the_ending": 1, "outer_planes_before_relaxing": "O, Ir₂O₂ at 1.2 Å, O at 2.4 Å", "on_the_relaxed_bare_face": "each element's outermost atom lies at a depth of 0.0 Å for O and 1.2 Å for Ir", "note": "The lattice lengths are the unstrained crystal's, and the bare levels the strained film's.", "bare_work_function_eV": 6.03}, "fit": "3 cells of IrO₂(110) on 2 of Ag₃Sn(001), with [1-10] along [010], in 57.4 Å² and 120 atoms; the film is strained by +0.5% and −4.8% in the plane and +0.3% along its normal", "values": {"work_of_separation_J_per_m2": 1.87, "shortest_distance_across_A": 2.22, "contact_potential_eV": 1.59}, "standard_errors": {}, "definitions": {"work_of_separation_J_per_m2": "The energy to part the interface into two relaxed slabs, with the film still strained.", "shortest_distance_across_A": "The shortest distance between an atom of the substrate and one of the film.", "contact_potential_eV": "The film's work function less the substrate's, on the bare faces that join."}, "search": ["the learned potential PET-MAD, with D3's dispersion, relaxed 32 placings, and has a work of separation of 1.76 J/m² for this one", "Ag₃Sn ends, before relaxing and in one cell of its face, in AgSn, Ag₂ at 0.9 Å, Ag₂ at 2.6 Å", "IrO₂ ends, before relaxing and in one cell of its face, in O, Ir₂O₂ at 1.2 Å, O at 2.4 Å"], "other_endings": [], "bonding": "shortest distance across 2.22 Å (O–Sn, the film's atom first); contacts within 1.17 times their covalent radii and 0.7 Å of both atoms' shortest: O–Sn 3.5 per nm² at 2.22 Å, O–Ag 5.2 per nm² at 2.25–2.30 Å, Ir–Sn 3.5 per nm² at 2.72 Å, Ir–Ag 1.7 per nm² at 2.89 Å", "structure": {"cell_A": [[0.0, 6.022, 0.0], [-9.527, 0.0, 0.0], [0.0, 0.0, 40.32]], "symbols": "Sn Ag Ag Ag Ag Ag Ag Sn Sn Ag Ag Ag Ag Ag Ag Sn Sn Ag Ag Ag Ag Ag Ag Sn Sn Ag Ag Ag Ag Ag Ag Sn Sn Ag Ag Ag Ag Ag Ag Sn Sn Ag Ag Ag Ag Ag Ag Sn O Ir Ir O O O O Ir Ir O O O O Ir Ir O O O O Ir Ir O O O O Ir Ir O O O O Ir Ir O O O O Ir Ir O O O O Ir Ir O O O O Ir Ir O O O O Ir Ir O O O O Ir Ir O O O O Ir Ir O O O", "substrate_atoms": 48, "positions_from_the_learned_potential_A": [[-2.38, 0.0, 6.57], [-2.38, 3.01, 6.8], [-4.76, 1.47, 7.44], [-4.76, 4.55, 7.45], [-2.38, 1.47, 9.19], [-2.38, 4.54, 9.2], [-4.77, 6.02, 10.0], [-4.76, 3.01, 10.05], [-2.38, 0.0, 11.78], [-2.38, 3.01, 11.8], [-4.76, 1.5, 12.65], [-4.76, 4.52, 12.65], [-2.38, 1.51, 14.33], [-2.38, 4.52, 14.33], [-4.76, 0.0, 15.18], [-4.76, 3.01, 15.2], [-2.38, 0.01, 16.88], [-2.38, 3.05, 16.86], [-4.82, 1.49, 17.73], [-4.83, 4.46, 17.88], [-2.38, 1.59, 19.29], [-2.39, 4.55, 19.3], [-4.72, 0.17, 20.14], [-4.54, 2.97, 20.48], [-7.14, 0.0, 6.57], [-7.14, 3.01, 6.8], [-9.52, 1.47, 7.44], [-9.53, 4.55, 7.45], [-7.14, 1.47, 9.19], [-7.14, 4.54, 9.2], [-0.0, 6.02, 10.0], [-0.0, 3.01, 10.05], [-7.15, 0.0, 11.78], [-7.15, 3.01, 11.8], [0.0, 1.5, 12.65], [0.0, 4.52, 12.65], [-7.15, 1.51, 14.33], [-7.15, 4.52, 14.33], [0.0, 0.0, 15.18], [0.0, 3.01, 15.2], [-7.15, 0.0, 17.06], [-7.15, 3.01, 17.03], [-9.48, 1.5, 17.73], [-9.47, 4.47, 17.88], [-7.15, 1.74, 19.91], [-7.15, 4.61, 19.61], [-0.06, 0.17, 20.14], [-0.23, 2.97, 20.48], [-3.98, 1.78, 33.75], [-3.98, 4.77, 32.52], [-5.57, 1.76, 32.6], [-5.57, 3.64, 32.6], [-5.57, 5.9, 32.66], [-3.98, 1.75, 31.35], [-3.98, 4.76, 30.59], [-3.98, 1.75, 29.4], [-5.57, 4.76, 29.39], [-5.57, 0.61, 29.4], [-5.57, 2.88, 29.4], [-3.98, 4.76, 28.17], [-3.98, 1.75, 27.42], [-3.97, 4.76, 26.2], [-5.56, 1.75, 26.19], [-5.56, 3.62, 26.17], [-5.57, 5.89, 26.23], [-3.97, 1.69, 25.0], [-3.96, 4.87, 24.24], [-3.98, 1.82, 22.85], [-5.59, 4.83, 23.06], [-5.57, 0.68, 22.84], [-5.57, 2.95, 23.12], [-4.04, 4.72, 21.74], [-7.16, 1.78, 33.75], [-7.16, 4.77, 32.52], [-8.74, 1.76, 32.6], [-8.75, 3.64, 32.6], [-8.75, 5.9, 32.66], [-7.16, 1.75, 31.35], [-7.16, 4.76, 30.59], [-7.16, 1.75, 29.4], [-8.74, 4.76, 29.39], [-8.74, 0.61, 29.4], [-8.74, 2.88, 29.4], [-7.16, 4.76, 28.17], [-7.16, 1.75, 27.42], [-7.16, 4.76, 26.22], [-8.75, 1.75, 26.19], [-8.75, 3.62, 26.17], [-8.75, 5.89, 26.23], [-7.16, 1.71, 24.99], [-7.16, 4.88, 24.28], [-7.16, 1.81, 22.94], [-8.72, 4.83, 23.06], [-8.74, 0.68, 22.84], [-8.74, 2.95, 23.12], [-7.16, 4.77, 21.83], [-0.81, 1.78, 33.75], [-0.81, 4.77, 32.52], [-2.39, 1.76, 32.6], [-2.4, 3.64, 32.6], [-2.4, 5.9, 32.66], [-0.81, 1.75, 31.35], [-0.81, 4.76, 30.59], [-0.8, 1.75, 29.4], [-2.39, 4.76, 29.39], [-2.39, 0.61, 29.4], [-2.39, 2.88, 29.4], [-0.81, 4.76, 28.17], [-0.81, 1.75, 27.42], [-0.81, 4.76, 26.2], [-2.39, 1.74, 26.2], [-2.39, 3.62, 26.17], [-2.39, 5.89, 26.24], [-0.82, 1.69, 25.0], [-0.82, 4.87, 24.24], [-0.8, 1.82, 22.85], [-2.39, 4.82, 22.98], [-2.39, 0.68, 22.71], [-2.39, 2.94, 22.98], [-0.74, 4.72, 21.74]], "relaxed_positions_A": [[-2.38, 0.0, 6.57], [-2.38, 3.01, 6.8], [-4.76, 1.47, 7.44], [-4.76, 4.55, 7.45], [-2.38, 1.47, 9.19], [-2.38, 4.54, 9.2], [-4.77, 6.02, 10.0], [-4.76, 3.01, 10.05], [-2.38, 0.0, 11.78], [-2.38, 3.01, 11.8], [-4.76, 1.5, 12.65], [-4.76, 4.52, 12.65], [-2.38, 1.51, 14.33], [-2.38, 4.52, 14.33], [-4.76, 0.0, 15.18], [-4.76, 3.01, 15.2], [-2.38, -0.0, 16.91], [-2.38, 3.03, 16.85], [-4.83, 1.48, 17.71], [-4.83, 4.44, 17.92], [-2.39, 1.57, 19.28], [-2.39, 4.53, 19.31], [-4.7, 0.18, 20.15], [-4.49, 2.97, 20.51], [-7.14, 0.0, 6.57], [-7.14, 3.01, 6.8], [-9.52, 1.47, 7.44], [-9.53, 4.55, 7.45], [-7.14, 1.47, 9.19], [-7.14, 4.54, 9.2], [-0.0, 6.02, 10.0], [-0.0, 3.01, 10.05], [-7.15, 0.0, 11.78], [-7.15, 3.01, 11.8], [0.0, 1.5, 12.65], [0.0, 4.52, 12.65], [-7.15, 1.51, 14.33], [-7.15, 4.52, 14.33], [0.0, 0.0, 15.18], [0.0, 3.01, 15.2], [-7.15, -0.0, 17.07], [-7.15, 3.0, 17.03], [-9.47, 1.48, 17.72], [-9.46, 4.44, 17.92], [-7.15, 1.8, 20.06], [-7.15, 4.71, 19.61], [-0.08, 0.18, 20.15], [-0.28, 2.97, 20.51], [-3.98, 1.8, 33.76], [-3.98, 4.8, 32.52], [-5.57, 1.79, 32.61], [-5.57, 3.67, 32.61], [-5.57, 5.92, 32.67], [-3.98, 1.77, 31.36], [-3.98, 4.78, 30.59], [-3.98, 1.77, 29.4], [-5.57, 4.78, 29.4], [-5.57, 0.64, 29.41], [-5.57, 2.91, 29.4], [-3.98, 4.79, 28.18], [-3.98, 1.77, 27.43], [-3.97, 4.79, 26.21], [-5.56, 1.77, 26.21], [-5.56, 3.65, 26.2], [-5.56, 5.92, 26.24], [-3.97, 1.73, 24.99], [-3.97, 4.84, 24.25], [-3.98, 1.79, 22.91], [-5.59, 4.81, 23.08], [-5.57, 0.66, 22.89], [-5.58, 2.93, 23.1], [-4.03, 4.73, 21.78], [-7.16, 1.8, 33.76], [-7.16, 4.8, 32.52], [-8.74, 1.79, 32.61], [-8.74, 3.67, 32.61], [-8.74, 5.92, 32.67], [-7.16, 1.77, 31.36], [-7.15, 4.78, 30.59], [-7.15, 1.77, 29.4], [-8.74, 4.78, 29.4], [-8.74, 0.64, 29.41], [-8.74, 2.91, 29.4], [-7.15, 4.79, 28.18], [-7.15, 1.77, 27.43], [-7.15, 4.79, 26.23], [-8.75, 1.77, 26.21], [-8.74, 3.65, 26.2], [-8.75, 5.92, 26.24], [-7.15, 1.76, 25.0], [-7.15, 4.86, 24.29], [-7.15, 1.79, 22.96], [-8.72, 4.81, 23.08], [-8.74, 0.66, 22.89], [-8.73, 2.93, 23.1], [-7.15, 4.76, 21.86], [-0.8, 1.8, 33.76], [-0.81, 4.8, 32.52], [-2.39, 1.79, 32.61], [-2.39, 3.67, 32.61], [-2.39, 5.92, 32.67], [-0.8, 1.77, 31.36], [-0.8, 4.78, 30.59], [-0.8, 1.77, 29.4], [-2.39, 4.78, 29.4], [-2.39, 0.64, 29.41], [-2.39, 2.91, 29.4], [-0.8, 4.79, 28.18], [-0.8, 1.77, 27.43], [-0.81, 4.79, 26.21], [-2.39, 1.77, 26.21], [-2.39, 3.65, 26.19], [-2.39, 5.92, 26.23], [-0.81, 1.73, 24.99], [-0.82, 4.84, 24.25], [-0.8, 1.79, 22.91], [-2.39, 4.8, 23.02], [-2.39, 0.65, 22.78], [-2.39, 2.92, 23.01], [-0.75, 4.73, 21.78]], "largest_force_eV_per_A": 0.032}, "run_times": ["structure search with the learned potential PET-MAD and D3 (120 atoms): 228 s on 16 vCPUs (AMD EPYC).", "r²SCAN+rVV10 relaxation of a slab in our DFT code, 3 runs (48 to 120 atoms): 85 to 904 s each on 16 vCPUs (Intel Xeon).", "r²SCAN+rVV10 single point of a slab in our DFT code, 3 runs (48 to 120 atoms): 59 to 300 s each on 16 vCPUs (AMD EPYC, Intel Xeon)."]}